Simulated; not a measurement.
{"formula": "NaYbMo2O8", "space_group": "I-4", "property": "band gap", "method": {"name": "HSE06, without phonons or spin–orbit coupling", "program": "dft", "known_error": "We have no test on such magnets, and in our tests on 44 magnetic insulators of 3d metals HSE06 missed the measured gap by 0.7 eV on average."}, "notes": ["The least direct gap is taken within one spin.", "Spin–orbit coupling, which is left out, splits a partly filled f shell, and may change this gap markedly.", "Coordinates of k are in the reciprocal axes of the conventional cell.", "The remaining notes are on the crystal's structure and ground state.", "r²SCAN binds trivalent Yb too weakly, by about 0.6 eV for each Yb atom beyond its usual error, and divalent YbCl₂ by 0.4, in our tests against measurement. It also puts Yb's filled 4f levels too high, which narrows the gap of a compound of divalent Yb or closes it.", "r²SCAN can choose the wrong magnetic order, or give one to a crystal that really has none."], "caution": "The crystal's structure or ground state is in some doubt; see the notes after the results.", "values": {"band_gap_eV": 4.19, "gap_type": "indirect, but nearly direct", "valence_top_at": "Γ", "conduction_bottom_at": "zone-boundary point k = (0, 0, 1)", "least_direct_gap_eV": 4.2, "least_direct_gap_at": "Γ", "band_gap_with_spin_orbit_eV": null}, "structure": {"cell": {"a": 5.146, "c": 11.139}, "sites": [["Na", "2a", 0, 0, 0], ["Yb", "2c", 0, 0.5, 0.25], ["Mo", "2b", 0, 0, 0.5], ["Mo", "2d", 0, 0.5, 0.75], ["O", "8g", 0.1481, 0.2442, 0.41], ["O", "8g", 0.1654, 0.7458, 0.8321]], "relaxed_in": "r²SCAN", "starting_structure": "a guess, made by putting other elements into another crystal's structure, and relaxing or resizing it with learned potentials"}, "ground_state": {"method": "r²SCAN", "program": "dft", "energy_above_hull_meV_per_atom": 0, "band_gap_eV": 0.77, "band_gap_with_spin_orbit_eV": 0.77, "magnetic_order": "ferromagnetic", "kind_of_order_is_decided_in_this_method": false}, "notes_on_the_results": {"notes": ["Both edges belong to the minority spin.", "HSE06 with spin–orbit coupling isn't set up here for magnets. The change that the coupling makes in r²SCAN would leave a gap of 4.19 eV, but what it does to this partly filled shell there needn't hold in HSE06.", "The remaining notes are on the crystal's structure and ground state.", "The magnetic order is undecided, since the lowest states are too close to rank with confidence."]}, "run_times": {"this_property": ["HSE06 single point with band energies (12 atoms, 4×4×4 k-mesh, bands at 1 k-point, spin-polarised): 2.5 min on 16 vCPUs (Intel Xeon)."]}}